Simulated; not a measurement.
{"film": "amorphous In–Ga–Zn oxide (In:Ga:Zn = 1:1:4)", "defect": "one added H", "series": "Added H atoms in amorphous In–Ga–Zn oxide (In:Ga:Zn = 1:1:4), from site to site", "method": "Plane-wave PAW DFT in our DFT code, at the one k-point (¼, ¼, ¼) and at the film's own fixed lattice. r²SCAN found the structures, with the middle of a smooth cutoff at 330 eV in the searches and then at 540 eV. HSE06, DD-PBE0 and HISS are single points at those structures, at 510 eV. DD-PBE0 has 1/ε∞ = 0.272 of exact exchange, by the film's calculated ε∞, and HISS is a double range-separated hybrid. An even number of electrons was relaxed without spin, and then tested for a lower magnetic state in r²SCAN, but in the hybrids only at saddles with a narrow gap. \"HSE06, relaxed\" is no single point, but has each structure converged again in HSE06. At each charge DFT relaxed starting structures about the site, and for a full shell that stayed there a learned potential proposed more. The lowest form at the site was taken, which needn't be the lowest in the cell. Where hops were searched, it then settled, step by step, into any lower minimum that it reaches with its electrons kept, either over less than 0.2 eV or, if that minimum is no hop away, by a way no higher than its lowest hop. Values are for the settled form unless they say otherwise. H was searched throughout one sphere, of radius 3.5 Å about an O, so its forms lie at different places. At +1 it's a hydroxyl. At −1 it was searched as H⁻ on metal, and separately as a hydroxyl beside two electrons that metals trap within 4.2 Å of the H, and a level takes the lower of those in each method unless it says otherwise. That second search mostly began by drawing two metals together as the O between them made way. It had no learned potential, hops or settling, so how fast its form arises is unknown, and charge 0 wasn't started from it. A formation energy has the Fermi level at the conduction edge, counts O from ½O₂ and H from ½H₂ at rest, and has Kumagai and Oba's correction for a charge's images. A level (q/q′) is the Fermi level at which those charges tie. Levels are counted from the same method's conduction edge in the perfect cell, with its atoms at rest, so a negative one is in the gap and a positive one in the band. That edge is at Γ, from a 2×2×2 mesh. Electrons that spread over more than a quarter of the atoms are the band's, and give no value. Atoms' shares and charges, lengths and harmonic wavenumbers are r²SCAN's. A free energy adds the ideal gas and three modes for each atom that comes or goes, and no other change in the film's vibrations or edges. To see whether the glass itself had relaxed, each full shell's form was undone, with any missing O put back in the best of up to 25 holes. A form one hop away wasn't, and may include such a gain. It's the end of one of the lowest few hops, and others may end lower. In, Ga and Zn count as bonded to O within 2.65, 2.35 and 2.5 Å, and to H within 2.45, 2.2 and 2.25. A bond to O is broken or made if it passes that by 0.15 Å on both sides. Coordinates are in Å from the O, the vacant site, the H or the middle of two H.", "film's_making": "The film is modelled by 6 cubic, periodic and stoichiometric cells of 156 atoms, with no surface and no hydrogen of their own. A learned potential cooled each from a melt, at 10 K/ps from 1,900 to 700 K, at no pressure. 2 more of this film's cells were dropped for beginning to crystallise. r²SCAN relaxed the cells to zero pressure, though a cube keeps a shear stress of about 1 GPa, and aged them: it put a vacancy (neutral, and +2) or a proton at each O, or a hydride beside each metal atom, relaxed, undid that and relaxed again, and kept any form that was over 0.04 eV lower with no O–O or metal–metal bond. A wider search can still find lower ones. A sputtered or ALD film isn't made so, and its structure may differ.", "known_errors": "At 34 sites r²SCAN's search was repeated with twice the effort and another seed. Of their 60 forms, 49 kept their energy within 0.05 eV. Seven came out lower, by up to 0.4 eV (about 30% of r²SCAN's gap), and four higher, by up to 0.75. Forms in five compositions were relaxed again in cells eight times as large, in r²SCAN at the lower cutoff and with no new search. Some bare vacancies then gave their electrons to the band, and fell by 0.4 to 1.5 eV (30% of r²SCAN's gap or more), so the small cell can hold forms that a film wouldn't. They were all three neutral ones whose filled level lay within 0.3 eV of the conduction edge, three of 13 from there to 0.7, and seven of nine at +1 within 0.6, but none of 13 deeper forms. With electrons kept at the defect, 39 levels moved by 0.05 eV (root mean square; 4% of that gap), and 81 formation energies by 0.06, but 20 others, in which more than five atoms move over 0.5 Å, by 0.18 (15%). At the same structures, 16 r²SCAN levels differed in VASP by 0.04 eV, and 40 formation energies by 0.07 (root mean squares; 3 and 5% of the gap). From each method's conduction edge, 29 levels lay on average 0.57 eV higher in r²SCAN than in the RPA with G₀W₀'s edge, and 0.40 higher in HSE06 (19 and 14% of G₀W₀'s gap). DD-PBE0's and HISS's differed from the RPA's by 2 and 5% of it (root mean squares), though their gaps are 17% wider. Those tests were made before the hydroxyl was searched at −1. With about twice the starts its energy stayed within 0.05 eV at 17 of 24 sites, fell at six, by up to 0.3 eV (about 25% of r²SCAN's gap), and rose at one, by 0.4. A site then also starts from the whole cell's other minima, which lowered about one in eight, by a median of 0.3 eV and up to 1.2. Others may be missed by as much. In cells eight times as large, 20 forms with two electrons trapped beside one H were relaxed again too. Five of the nine whose filled level lay over r²SCAN's conduction edge or within 0.3 eV of it gave them to the band, but none of 11 deeper ones. With their electrons kept, their levels moved by 0.05 eV (root mean square; 3% of r²SCAN's gap). With the hydroxyl, 13 r²SCAN levels differed in VASP by 0.02 eV (2% of the gap), and 11 lay on average 0.57 eV over the RPA's, HSE06's 0.36 over, DD-PBE0's 0.04 under and HISS's 0.06 over (19, 12, 1 and 2% of G₀W₀'s gap). The correction for images puts its whole charge at the H, which by a model of two point charges lowers its level by about 0.02 eV.", "lab_check": "We found no measured thermodynamic level or formation energy of this defect in an amorphous film, so those and their trends with composition are unchecked. r²SCAN and HSE06 make H a shallow donor in crystalline ZnO, In₂O₃ and β-Ga₂O₃, as H or muonium is observed to be, while DD-PBE0 and HISS put its (+1/−1) level 0.3 eV under β-Ga₂O₃'s conduction edge. In dense amorphous InGaZnO₄ each method makes the lowest H⁺ stabler than the lowest H⁻ up to the conduction edge, in all eight cells, and in HSE06 no neutral atom was stable at any of 58 sites, as measured carriers and muons imply. A hydroxyl beside two trapped electrons, which was searched after that check, is stabler than the cell's lowest H⁺ at the edge in one of them in DD-PBE0 and HISS, and in none in r²SCAN or HSE06. With no bar set, H⁻'s filled level there (at the 50 or so sites where it stood out from the valence band) was on average 27% shallower in HSE06 than a measured state that grows with H but may be OH's, and 3 to 6% deeper in HISS and DD-PBE0. Five of hydrogen's harmonic wavenumbers in crystalline ZnO and In₂O₃ were 5.3% from measured ones in r²SCAN (root mean square, with the stretches' anharmonicity taken out), which just misses our bar of 5%. HSE06's gap of amorphous InGaZnO₄ is 21% under measured ones, and DD-PBE0's and HISS's are 8 to 9% over.", "cell": {"atoms": "In12 Ga12 Zn48 O84", "side_Å": 12.43, "film's_density_g/cm³": 5.7}, "site": "cell 2, site 98, an O that was chosen at random, apart from its cell's others", "cell's_gap_eV": {"r²SCAN": 1.26, "HSE06": 2.4, "DD-PBE0": 3.3, "HISS": 3.3, "HSE06, relaxed": 2.43}, "calculated_static_permittivity_in_the_correction": 12.2, "charges": [{"charge": "+1", "starting_structures": "60, of which 15 went to another place or bonding", "hydrogen_is": "a hydroxyl", "hydrogen": [{"nearest_O_Å": 0.979, "next_O_Å": 1.88, "between_those_O_Å": 2.83, "nearest_O's_metals": "Ga at 1.99 Å (5 O), Zn at 2.01 Å (4 O), Zn at 2.18 Å (5 O)", "Bader_charge_e": 0.6}], "from_the_chosen_site_Å": 2.64, "film's_change": {"furthest_move": "Zn by 1.02 Å", "move_over_0.5_Å": "2 Zn", "bonds_broken": "1 Zn–O", "bonds_made": "2 Zn–O"}, "atoms_within_3.5_Å_xyz": "H 0.00 0.00 0.00; O 0.18 -0.28 0.92; O -0.66 0.89 -1.51; Zn 0.74 -0.14 -2.33; Ga 0.13 1.30 2.13; O -0.82 2.35 0.96; Zn -1.55 -1.30 1.76; Zn -2.34 1.22 -0.47; Zn 1.93 -0.90 1.70; In 0.17 2.82 -1.02; O -2.90 -0.11 0.87; Zn 3.02 0.69 -0.40; O -0.94 -2.89 0.79; O 0.55 -2.09 -2.41; O 2.07 1.18 2.19; Zn -0.69 -2.96 -1.23; O 2.14 2.49 -0.31; O -0.86 0.00 3.22; O 2.64 -0.09 -2.14; O 3.18 -1.24 0.38", "H's_wavenumbers_cm⁻¹": [3431, 886, 849], "formation_energy_eV": {"r²SCAN": -0.74, "HSE06": -0.54, "DD-PBE0": -0.17, "HISS": -0.23, "HSE06, relaxed": -0.51}, "of_which_the_images'_correction_in_r²SCAN_eV": 0.1, "a_lower_form_one_hop_away": {"hop": "the proton moves to another O", "barrier_in_r²SCAN_eV": 0.61, "formation_energy_eV": {"r²SCAN": -1.16, "HSE06": -1.04, "DD-PBE0": -0.68, "HISS": -0.81}}, "to_add_for_a_free_energy_eV": {"for its H, against 0.05 bar of H₂": {"100 °C": 0.44}}}, {"charge": "0", "searched_without": "any start from the hydroxyl beside trapped electrons, which with one electron may be a form too, and the lowest", "starting_structures": "2, of which 1 gave electrons to the conduction band", "hydrogen_is": "H on metal", "hydrogen": [{"nearest_O_Å": 2.455, "its_metals": "Zn at 1.71 Å (3 O), In at 1.98 Å (5 O)", "Bader_charge_e": -0.33}], "from_the_chosen_site_Å": 3.36, "film's_change": {"furthest_move": "Zn by 1.17 Å", "move_over_0.5_Å": "3 Zn and 2 O", "bonds_broken": "1 In–O and 2 Zn–O", "bonds_made": "3 Zn–O"}, "formation_energy_eV": {"r²SCAN": 1.96, "HSE06": 2.48, "DD-PBE0": 2.53, "HISS": 2.64}}, {"charge": "−1", "searched_as": "H⁻ on metal", "starting_structures": "45, of which 15 went to another place or bonding and 9 gave electrons to the conduction band", "hydrogen_is": "H on metal", "hydrogen": [{"nearest_O_Å": 2.504, "its_metals": "Zn at 1.70 Å (3 O), In at 1.91 Å (5 O)", "Bader_charge_e": -0.47}], "from_the_chosen_site_Å": 3.45, "film's_change": {"furthest_move": "O by 1.18 Å", "move_over_0.5_Å": "2 O and 3 Zn", "bonds_broken": "1 In–O and 2 Zn–O", "bonds_made": "3 Zn–O"}, "atoms_within_3.5_Å_xyz": "H 0.00 0.00 0.00; Zn 1.09 -1.05 0.77; In -0.70 1.36 -1.14; O 1.03 0.18 2.28; Zn 1.48 1.71 1.10; O -1.98 -0.32 -1.80; O 0.70 -2.54 -0.55; O -2.38 1.60 0.18; In -1.17 -2.21 -1.49; O 0.68 0.94 -2.69; O 0.30 3.00 0.15; O 2.61 1.65 -0.54; Zn -0.61 -0.55 3.07; O 3.02 -1.23 0.48; O -2.16 -2.61 0.43", "H's_wavenumbers_cm⁻¹": [1634, 689, 533], "highest_filled_Kohn–Sham_level_with_over_8%_on_H,_where_near_or_over_the_valence_edge_eV": {"r²SCAN": -0.93, "HSE06": -1.98, "DD-PBE0": -2.87, "HISS": -2.8, "HSE06, relaxed": -2.01}, "formation_energy_eV": {"r²SCAN": 0.92, "HSE06": 0.71, "DD-PBE0": 0.3, "HISS": 0.22, "HSE06, relaxed": 0.69}, "of_which_the_images'_correction_in_r²SCAN_eV": 0.1, "to_add_for_a_free_energy_eV": {"for its H, against 0.05 bar of H₂": {"100 °C": 0.29}}}, {"charge": "−1", "searched_as": "a hydroxyl beside two trapped electrons", "starting_structures": "90, of which 53 gave electrons to the conduction band, 3 went to another place or bonding and 2 trapped their charge elsewhere in the film", "hydrogen_is": "a hydroxyl", "hydrogen": [{"nearest_O_Å": 0.972, "next_O_Å": 1.99, "between_those_O_Å": 2.92, "nearest_O's_metals": "Zn at 2.02 Å (4 O), Zn at 2.27 Å (5 O), In at 2.30 Å (6 O)", "Bader_charge_e": 0.56}], "trapped_electrons": {"of_the_highest_filled_level": "Zn with 3 O has 18% (and gains 0.49 e), Zn with 3 O has 13% (and gains 0.35 e)", "closest_of_those_metals": "Zn–Zn at 2.58 Å, against 2.92 in the perfect film"}, "from_the_chosen_site_Å": 2.09, "film's_change": {"furthest_move": "O by 3.63 Å", "move_over_0.5_Å": "10 O and 4 Zn", "bonds_broken": "3 In–O and 10 Zn–O", "bonds_made": "3 In–O and 10 Zn–O"}, "atoms_within_3.5_Å_xyz": "H 0.00 0.00 0.00; O 0.69 0.65 0.22; O -0.97 -1.73 -0.11; O -0.71 0.46 -2.25; Zn 2.35 -0.41 0.64; In 0.04 -1.49 -2.03; Zn -2.23 -0.75 1.00; Zn 0.56 0.50 2.48; In 0.53 2.10 -1.57; O 1.88 -1.63 -1.05; O -1.49 0.65 2.17; O 0.37 -1.52 2.37; O -1.26 2.52 -0.45; Ga 0.11 -2.83 0.94; Zn -2.45 0.92 -1.44; Ga -1.45 2.30 1.35; O 2.46 1.04 2.05", "H's_wavenumbers_cm⁻¹": [3583, 901, 847], "trapped_electrons'_Kohn–Sham_level_eV": {"r²SCAN": 0.17, "HSE06": -0.25, "DD-PBE0": -0.99, "HISS": -0.54, "HSE06, relaxed": -0.38}, "formation_energy_eV": {"r²SCAN": 0.77, "HSE06": 0.59, "DD-PBE0": 0.22, "HISS": 0.33, "HSE06, relaxed": 0.55}, "of_which_the_images'_correction_in_r²SCAN_eV": 0.05, "relaxed_at_+1,_in_r²SCAN_at_the_lower_cutoff": {"over_the_form_given_at_+1_eV": 0.18, "film's_furthest_atom_from_its_first_place_Å": 2.21}}], "level_(+1/−1)_from_the_conduction_edge_eV": {"r²SCAN": 0.75, "HSE06": 0.56, "DD-PBE0": 0.2, "HISS": 0.22, "HSE06, relaxed": 0.53}, "that_level_with_each_form_at_−1_eV": {"searched as H⁻ on metal": {"r²SCAN": 0.83, "HSE06": 0.63, "DD-PBE0": 0.23, "HISS": 0.22, "HSE06, relaxed": 0.6}, "searched as a hydroxyl beside two trapped electrons": {"r²SCAN": 0.75, "HSE06": 0.56, "DD-PBE0": 0.2, "HISS": 0.28, "HSE06, relaxed": 0.53}}, "that_level_with_the_lower_forms_one_hop_away_eV": {"r²SCAN": 0.96, "HSE06": 0.81, "DD-PBE0": 0.45, "HISS": 0.51}, "stable_charge_at_the_conduction_edge,_before_any_hop": {"r²SCAN": "+1", "HSE06": "+1", "DD-PBE0": "+1", "HISS": "+1", "HSE06, relaxed": "+1"}, "those_methods_agree_on_it": true, "notes": ["At charge +1, the film doesn't go back once the defect is undone, but in r²SCAN stays 0.09 eV over where it began.", "At charge 0, in relaxed HSE06, the electrons lie in the conduction band, so there is no value.", "At charge 0, the program warns of unconfirmed_state in HSE06, DD-PBE0 and HISS.", "At charge 0, the program warns of gap_may_close in relaxed HSE06.", "At charge 0, relaxing in HSE06 led to another structure, with a move of 1.2 Å, so that has no value.", "In the second form at −1, in r²SCAN and HSE06, the highest filled level lies over the conduction edge or within 0.3 eV of it, so in a larger cell the band may take its electrons.", "In the second form at −1, the film doesn't go back once the defect is undone, but in r²SCAN stays 0.33 eV over where it began."], "note_on_the_runs": "A run of rough relaxations has up to four, with the time of all and the steps of the longest.", "run_times": ["rough r²SCAN relaxations of a search, in our DFT code, 33 runs (156 to 157 atoms): 28 to 463 s each on 8 vCPUs (AMD EPYC).", "relaxations with a learned potential, and not DFT, 2 runs (157 atoms): 6 s each on one shared H100.", "r²SCAN relaxation and single point, in our DFT code, 8 runs (156 to 157 atoms): 143 to 686 s each on 8 vCPUs (AMD EPYC, Intel Xeon).", "single points in HSE06, DD-PBE0, HISS, with the search for lower states, in our DFT code, 4 runs (156 to 157 atoms): 35 to 144 s each on one H200.", "HSE06 relaxation and single point, in our DFT code, 4 runs (156 to 157 atoms): 18 to 64 s each on one H200.", "r²SCAN force constants by finite differences, in our DFT code, 3 runs (157 atoms): 185 to 415 s each on 8 vCPUs (AMD EPYC).", "the molecule H₂ in each method, in our DFT code (2 atoms): 51 s on one H200.", "rough r²SCAN relaxations of a search, in our DFT code, 25 runs (156 to 157 atoms): 114 to 2,154 s each on 4 vCPUs (AMD EPYC, Intel Xeon).", "single points in HSE06, DD-PBE0, HISS, with the search for lower states, in our DFT code (157 atoms): 61 s on one H100.", "HSE06 relaxation and single point, in our DFT code (157 atoms): 22 s on one H100.", "single points in r²SCAN, HSE06, DD-PBE0, HISS, with the search for lower states, in our DFT code (156 atoms): 108 s on one H200.", "single points in HSE06, with the search for lower states, in our DFT code (156 atoms): 43 s on one H200."]}